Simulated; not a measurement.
{"formula": "BiInS3", "space_group": "P2_1/m", "property": "Bader charges", "method": {"name": "r²SCAN+rVV10, with Bader's analysis of the density", "program": "our DFT code", "known_error": "In our tests on over 100 crystals, our DFT code's and VASP's mean charges of an element differed by 0.01 e in the median, and by about 0.3 e at most, in perchlorates, where our DFT code's match a calculation with all the electrons."}, "notes": ["Sites are numbered by element in the order of the structure's list, and are given only where an element's atoms differ by 0.05 e or more.", "A Bader charge is not an oxidation state: in a salt it's usually smaller, and in an alloy it also counts how the atoms share the space.", "Our own script averages the atoms' charges, and gives any maximum of the density on a bond between two like atoms of a non-metal or metalloid to those atoms.", "The values leave out spin–orbit coupling.", "The remaining notes are on the crystal's structure and ground state.", "Without spin–orbit coupling, the gap in r²SCAN+rVV10 of a compound of Pb, Bi or Po can be far wider than the real one, as it is in PbTe and Bi₂Te₃.", "With spin–orbit coupling a gap in r²SCAN+rVV10 is usually too narrow, so it needn't be nearer the real one than the gap without."], "caution": "The crystal's structure or ground state is in some doubt; see the notes after the results.", "structure": {"cell": {"a": 6.535, "b": 3.887, "c": 9.791, "beta": 92.66}, "sites": [["Bi", "2e", 0.1092, 0.25, 0.3512], ["In", "2e", 0.7436, 0.25, 0.9946], ["S", "2e", 0.0713, 0.25, 0.851], ["S", "2e", 0.4269, 0.25, 0.1474], ["S", "2e", 0.748, 0.25, 0.4799]], "relaxed_in": "r²SCAN+rVV10", "starting_structure": "a calculated one from the Materials Project"}, "values": {"mean_charges_e": {"Bi": 1.36, "In": 1.42, "S": -0.93}, "charges_of_unlike_sites_e": {"S1": -1.01, "S2": -0.96, "S3": -0.81}, "mean_basin_volumes_Å3": {"Bi": 22.1, "In": 15.2, "S": 28.9}}, "ground_state": {"method": "r²SCAN+rVV10", "program": "our DFT code", "energy_above_hull_meV_per_atom": 29, "magnetic_order": "none"}, "notes_on_the_results": {"notes": ["The remaining notes are on the crystal's structure and ground state.", "The crystal lies 29 meV per atom above another structure of this formula, one built by analogy with a form of InSbS₃, in space group Pnma."]}, "run_times": {"this_property": ["Our DFT code, r²SCAN+rVV10 single point with Bader charges (10 atoms, 150 k-points): 22 s on 4 vCPUs (AMD EPYC)."]}}